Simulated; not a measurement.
{"series": "XPS lines: A vacancy of O (4-fold in the interior), in a stack of monoclinic ZrO₂(010) between TiN(001) electrodes with 5.5 more O per nm², by its depth", "what_changes": "its depth. The atom with the hole differs too, as each member says", "about": "These values are gathered from the members' own records, and the series may have further members that aren't given here. A pair of members is compared in the methods that have both. The methods disagree on it if two put it in opposite orders, each by more than any stated margin, and it's otherwise too close to tell if one is within that margin. Signs are counted likewise. A percentage is null where the mean size is within the margin. Agreement between methods doesn't show that they're right.", "quantities": [{"quantity": "the change that the defect makes in an atom's O 1s binding energy, in eV", "methods_and_checks": ["XPS binding energies by ΔSCF in VASP 6.6.1, with plane waves to 420 eV and PAW potentials, in the meta-GGA r²SCAN, the meta-GGA LAK and the GGA PBEsol, each self-consistent. A binding energy is the total energy with one core electron taken from one atom, less the ground state's, with the atoms held. The valence electrons relax about the hole. The hole is spherical and has no spin, and the other core electrons are frozen, so there are no multiplets, spin–orbit splittings, satellites or widths. The structures were relaxed beforehand in our DFT code's r²SCAN. The runs have the one k-point (¼, ¼, 0), 0.2 eV of Gaussian smearing and no spin. The electron goes to the Fermi level, so the cell stays neutral. The hole's periodic images are removed by this study's own model of a Gaussian charge between grounded plates, with the oxide's calculated optical permittivity. The metal's electrons screen the hole, partly on its own atom, whose gain is counted in the bands within about 1 eV of the Fermi level. Holes are made only in the metal and within about 5.5 Å of it, since in so small a cell a further one and its images can pull the oxide's conduction band down to the Fermi level. The defect has the lowest form that a search found near its site, from starts that were built by rule or proposed by learned potentials. It's named as it was built, and its bonds show what it became. Only a few of the added and near atoms have a hole. Most near ones were picked for a bond to an added atom or for the largest change of their potential in our DFT code, so they aren't typical. The Fermi level sets its charge. Its own images are removed by that model too, with the static permittivity and a charge that is fitted to the far atoms' levels. Each binding energy is calculated as a difference from the same line in a gas, and put on an absolute scale by the measured O 1s at 539.9 eV in H₂O (as given in Huang, J. Chem. Theory Comput., 20, 7990, 2024). A shift uses no measured value. Against measurements, this study's HSE06 values (r²SCAN's at metals) were off on average by 0.32 eV (28.4%) in 55 shifts of atoms at interfaces or defects (with the right sign in 50 of the 51 of 0.3 eV or more), 0.33 eV (12.1%) in 16 shifts between layers (with the right sign in 16 of the 16 of 0.3 eV or more) and 0.42 eV (42% of a typical shift of 1 eV) in 38 lines counted from another element's or from a metal's Fermi level. Our marks are 25% with nine right signs in ten for each of the first two groups, and 0.5 eV for the third. By those, the first misses. Without GeO₂'s values, whose miss led us to change Ge's PAW file, the first group was 0.29 eV (26.6%) off, and the first misses. 49 more measured values have no calculated one. A measured peak's assignment to a bonding is itself often inferred, and some were measured on another shell, as Ga's and Ge's 3d. Of the shifts in the first two groups, O's 12 were 0.50 eV (32.1%) off. As a test of the frozen core, HSE06's shifts between gas molecules were set against all-electron ΔSCF in PySCF: O 1s was, on average over 15 shifts, 0.02 eV (1%) off. Each value is one atom's, in one small model, and atoms of one bonding differ by a few tenths of an eV in a glass. The core is frozen but for the hole."], "members": [{"member": "a vacancy of O (built at O124), 2.0 Å into the monoclinic ZrO₂(010) from the electrode's outer plane at interface 1: O123, 4.0 Å from the defect's centre, with bonds to three Zr and one Ti", "note": "With the defect, the defect has rebonded, and left the site at which it was built; O294 lies 1.7 Å from its own site in the clean stack; 7 bonds beyond the defect's own atoms have formed or broken, so the changes include a rearrangement of the stack.", "r²SCAN": -0.16, "LAK": -0.14, "PBEsol": -0.19}, {"member": "a vacancy of O (built at O124), 2.0 Å into the monoclinic ZrO₂(010) from the electrode's outer plane at interface 1: O294, 0.9 Å from the defect's centre, with bonds to two Zr and one Ti", "note": "With the defect, the defect has rebonded, and left the site at which it was built; O294 lies 1.7 Å from its own site in the clean stack; 7 bonds beyond the defect's own atoms have formed or broken, so the changes include a rearrangement of the stack.", "r²SCAN": 0.43, "LAK": 0.48, "PBEsol": 0.34}, {"member": "a vacancy of O (built at O288), 2.0 Å into the monoclinic ZrO₂(010) from the electrode's outer plane at interface 2: O295, 2.5 Å from the defect's centre, with bonds to two Zr and one Ti", "note": "With the defect, the defect has rebonded, and left the site at which it was built; O300 lies 1.6 Å from its own site in the clean stack; 19 bonds beyond the defect's own atoms have formed or broken, so the changes include a rearrangement of the stack.", "r²SCAN": 0.52, "LAK": 0.51, "PBEsol": 0.49}, {"member": "a vacancy of O (built at O288), 2.0 Å into the monoclinic ZrO₂(010) from the electrode's outer plane at interface 2: O300, 1.1 Å from the defect's centre, with bonds to two Zr and one Ti", "note": "With the defect, the defect has rebonded, and left the site at which it was built; O300 lies 1.6 Å from its own site in the clean stack; 19 bonds beyond the defect's own atoms have formed or broken, so the changes include a rearrangement of the stack.", "r²SCAN": 0.23, "LAK": 0.27, "PBEsol": 0.19}], "agreement": {"margin": 0.1, "all methods": {"on_each_member's_sign": {"agree": 4, "disagree": 0}, "on_each_pair's_order": {"agree": 5, "disagree": 0, "too_close_to_tell": 1}}, "LAK against r²SCAN": {"on_each_member's_sign": {"agree": 4, "disagree": 0}, "on_each_pair's_order": {"agree": 5, "disagree": 0, "too_close_to_tell": 1}, "mean_difference": 0.025, "mean_absolute_difference_as_percent_of_the_mean_size": 9.0, "mean_absolute_difference_in_changes_between_members_as_percent_of_their_mean_size": 8.9}, "PBEsol against r²SCAN": {"on_each_member's_sign": {"agree": 4, "disagree": 0}, "on_each_pair's_order": {"agree": 5, "disagree": 0, "too_close_to_tell": 1}, "mean_difference": -0.0475, "mean_absolute_difference_as_percent_of_the_mean_size": 14.2, "mean_absolute_difference_in_changes_between_members_as_percent_of_their_mean_size": 8.5}}}, {"quantity": "the change that the defect makes in an atom's Ti 2p binding energy, in eV", "methods_and_checks": ["XPS binding energies by ΔSCF in VASP 6.6.1, with plane waves to 420 eV and PAW potentials, in the meta-GGA r²SCAN, the meta-GGA LAK and the GGA PBEsol, each self-consistent. A binding energy is the total energy with one core electron taken from one atom, less the ground state's, with the atoms held. The valence electrons relax about the hole. The hole is spherical and has no spin, and the other core electrons are frozen, so there are no multiplets, spin–orbit splittings, satellites or widths. The structures were relaxed beforehand in our DFT code's r²SCAN. The runs have the one k-point (¼, ¼, 0), 0.2 eV of Gaussian smearing and no spin. The electron goes to the Fermi level, so the cell stays neutral. The hole's periodic images are removed by this study's own model of a Gaussian charge between grounded plates, with the oxide's calculated optical permittivity. The metal's electrons screen the hole, partly on its own atom, whose gain is counted in the bands within about 1 eV of the Fermi level. Holes are made only in the metal and within about 5.5 Å of it, since in so small a cell a further one and its images can pull the oxide's conduction band down to the Fermi level. The defect has the lowest form that a search found near its site, from starts that were built by rule or proposed by learned potentials. It's named as it was built, and its bonds show what it became. Only a few of the added and near atoms have a hole. Most near ones were picked for a bond to an added atom or for the largest change of their potential in our DFT code, so they aren't typical. The Fermi level sets its charge. Its own images are removed by that model too, with the static permittivity and a charge that is fitted to the far atoms' levels. Each binding energy is calculated as a difference from the same line in a gas, and put on an absolute scale by the measured Ti 2p₃/₂ at 465.4 eV in TiCl₄ (as given in Kahk, Faraday Discuss., 236, 364, 2022). A shift uses no measured value. Against measurements, this study's HSE06 values (r²SCAN's at metals) were off on average by 0.32 eV (28.4%) in 55 shifts of atoms at interfaces or defects (with the right sign in 50 of the 51 of 0.3 eV or more), 0.33 eV (12.1%) in 16 shifts between layers (with the right sign in 16 of the 16 of 0.3 eV or more) and 0.42 eV (42% of a typical shift of 1 eV) in 38 lines counted from another element's or from a metal's Fermi level. Our marks are 25% with nine right signs in ten for each of the first two groups, and 0.5 eV for the third. By those, the first misses. Without GeO₂'s values, whose miss led us to change Ge's PAW file, the first group was 0.29 eV (26.6%) off, and the first misses. 49 more measured values have no calculated one. A measured peak's assignment to a bonding is itself often inferred, and some were measured on another shell, as Ga's and Ge's 3d. As a test of the frozen core, HSE06's shifts between gas molecules were set against all-electron ΔSCF in PySCF: Ti 2p was, in one shift, 0.29 eV (7%) too large. Each value is one atom's, in one small model, and atoms of one bonding differ by a few tenths of an eV in a glass. The core is frozen but for the hole."], "members": [{"member": "a vacancy of O (built at O124), 2.0 Å into the monoclinic ZrO₂(010) from the electrode's outer plane at interface 1: Ti114, 2.2 Å from the defect's centre, with bonds to five N and one O", "note": "With the defect, the defect has rebonded, and left the site at which it was built; O294 lies 1.7 Å from its own site in the clean stack; 7 bonds beyond the defect's own atoms have formed or broken, so the changes include a rearrangement of the stack.", "r²SCAN": -0.53, "LAK": -0.54, "PBEsol": -0.49}, {"member": "a vacancy of O (built at O288), 2.0 Å into the monoclinic ZrO₂(010) from the electrode's outer plane at interface 2: Ti14, 2.0 Å from the defect's centre, with bonds to five N and one O", "note": "With the defect, the defect has rebonded, and left the site at which it was built; O300 lies 1.6 Å from its own site in the clean stack; 19 bonds beyond the defect's own atoms have formed or broken, so the changes include a rearrangement of the stack.", "r²SCAN": -0.01, "LAK": -0.02, "PBEsol": 0.01}], "agreement": {"margin": 0.1, "all methods": {"on_each_member's_sign": {"agree": 1, "disagree": 0, "too_close_to_tell": 1}, "on_each_pair's_order": {"agree": 1, "disagree": 0}}, "LAK against r²SCAN": {"on_each_member's_sign": {"agree": 1, "disagree": 0, "too_close_to_tell": 1}, "on_each_pair's_order": {"agree": 1, "disagree": 0}, "mean_difference": -0.01, "mean_absolute_difference_as_percent_of_the_mean_size": 3.7, "mean_absolute_difference_in_changes_between_members_as_percent_of_their_mean_size": 0.0}, "PBEsol against r²SCAN": {"on_each_member's_sign": {"agree": 1, "disagree": 0, "too_close_to_tell": 1}, "on_each_pair's_order": {"agree": 1, "disagree": 0}, "mean_difference": 0.03, "mean_absolute_difference_as_percent_of_the_mean_size": 11.1, "mean_absolute_difference_in_changes_between_members_as_percent_of_their_mean_size": 3.8}}}, {"quantity": "the change that the defect makes in an atom's Zr 3d binding energy, in eV", "methods_and_checks": ["XPS binding energies by ΔSCF in VASP 6.6.1, with plane waves to 420 eV and PAW potentials, in the meta-GGA r²SCAN, the meta-GGA LAK and the GGA PBEsol, each self-consistent. A binding energy is the total energy with one core electron taken from one atom, less the ground state's, with the atoms held. The valence electrons relax about the hole. The hole is spherical and has no spin, and the other core electrons are frozen, so there are no multiplets, spin–orbit splittings, satellites or widths. The structures were relaxed beforehand in our DFT code's r²SCAN. The runs have the one k-point (¼, ¼, 0), 0.2 eV of Gaussian smearing and no spin. The electron goes to the Fermi level, so the cell stays neutral. The hole's periodic images are removed by this study's own model of a Gaussian charge between grounded plates, with the oxide's calculated optical permittivity. The metal's electrons screen the hole, partly on its own atom, whose gain is counted in the bands within about 1 eV of the Fermi level. Holes are made only in the metal and within about 5.5 Å of it, since in so small a cell a further one and its images can pull the oxide's conduction band down to the Fermi level. The defect has the lowest form that a search found near its site, from starts that were built by rule or proposed by learned potentials. It's named as it was built, and its bonds show what it became. Only a few of the added and near atoms have a hole. Most near ones were picked for a bond to an added atom or for the largest change of their potential in our DFT code, so they aren't typical. The Fermi level sets its charge. Its own images are removed by that model too, with the static permittivity and a charge that is fitted to the far atoms' levels. Each binding energy is calculated as a difference from the same line in a gas. A shift uses no measured value. Against measurements, this study's HSE06 values (r²SCAN's at metals) were off on average by 0.32 eV (28.4%) in 55 shifts of atoms at interfaces or defects (with the right sign in 50 of the 51 of 0.3 eV or more), 0.33 eV (12.1%) in 16 shifts between layers (with the right sign in 16 of the 16 of 0.3 eV or more) and 0.42 eV (42% of a typical shift of 1 eV) in 38 lines counted from another element's or from a metal's Fermi level. Our marks are 25% with nine right signs in ten for each of the first two groups, and 0.5 eV for the third. By those, the first misses. Without GeO₂'s values, whose miss led us to change Ge's PAW file, the first group was 0.29 eV (26.6%) off, and the first misses. 49 more measured values have no calculated one. A measured peak's assignment to a bonding is itself often inferred, and some were measured on another shell, as Ga's and Ge's 3d. As a test of the frozen core, HSE06's shifts between gas molecules were set against all-electron ΔSCF in PySCF: Zr 3d was, in one shift, 0.09 eV (4%) too large. Each value is one atom's, in one small model, and atoms of one bonding differ by a few tenths of an eV in a glass. The core is frozen but for the hole."], "members": [{"member": "a vacancy of O (built at O124), 2.0 Å into the monoclinic ZrO₂(010) from the electrode's outer plane at interface 1: Zr136, 2.1 Å from the defect's centre, with bonds to eight O", "note": "With the defect, the defect has rebonded, and left the site at which it was built; O294 lies 1.7 Å from its own site in the clean stack; 7 bonds beyond the defect's own atoms have formed or broken, so the changes include a rearrangement of the stack. In r²SCAN, LAK and PBEsol the hole on Zr136 with the defect takes much of an electron from the metal, so its line is a well-screened state's, up to about 1 eV under the poorly screened one. In r²SCAN, LAK and PBEsol the hole on Zr136 in the clean stack takes much of an electron from the metal, so its line is a well-screened state's, up to about 1 eV under the poorly screened one.", "r²SCAN": 0.11, "LAK": 0.09, "PBEsol": 0.11}, {"member": "a vacancy of O (built at O288), 2.0 Å into the monoclinic ZrO₂(010) from the electrode's outer plane at interface 2: Zr276, 2.3 Å from the defect's centre, with bonds to seven O", "note": "With the defect, the defect has rebonded, and left the site at which it was built; O300 lies 1.6 Å from its own site in the clean stack; 19 bonds beyond the defect's own atoms have formed or broken, so the changes include a rearrangement of the stack. In r²SCAN, LAK and PBEsol the hole on Zr276 with the defect takes much of an electron from the metal, so its line is a well-screened state's, up to about 1 eV under the poorly screened one. In r²SCAN, LAK and PBEsol the hole on Zr276 in the clean stack takes much of an electron from the metal, so its line is a well-screened state's, up to about 1 eV under the poorly screened one.", "r²SCAN": 0.16, "LAK": 0.15, "PBEsol": 0.16}], "agreement": {"margin": 0.1, "all methods": {"on_each_member's_sign": {"agree": 1, "disagree": 0, "too_close_to_tell": 1}, "on_each_pair's_order": {"agree": 0, "disagree": 0, "too_close_to_tell": 1}}, "LAK against r²SCAN": {"on_each_member's_sign": {"agree": 1, "disagree": 0, "too_close_to_tell": 1}, "on_each_pair's_order": {"agree": 0, "disagree": 0, "too_close_to_tell": 1}, "mean_difference": -0.015, "mean_absolute_difference_as_percent_of_the_mean_size": 11.1, "mean_absolute_difference_in_changes_between_members_as_percent_of_their_mean_size": null}, "PBEsol against r²SCAN": {"on_each_member's_sign": {"agree": 2, "disagree": 0}, "on_each_pair's_order": {"agree": 0, "disagree": 0, "too_close_to_tell": 1}, "mean_difference": 0.0, "mean_absolute_difference_as_percent_of_the_mean_size": 0.0, "mean_absolute_difference_in_changes_between_members_as_percent_of_their_mean_size": null}}}]}